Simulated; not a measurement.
{"fragment": "AlH(CH3)2", "formula": "AlC2H7", "covered_by": "Al*, 13 in the cell, or 14.3 a nm²", "face": "CoAl(110)", "about": "Part of a network of reactions for the thermal atomic layer deposition of CoAl on itself. The slab was cut from the crystal at rev-vdW-DF2's lattice (a = 2.839 Å), and is 6.2 Å thick, with its lowest 50% of atoms held and Al and Co outermost. It's the face that NiAl and RhAl have lowest in rev-vdW-DF2, and its surface energy is 5% above that of CoAl's own lowest, (210), at the middle of the film's range of chemical potentials. In rev-vdW-DF2's tests of this slab with Cl, CO and an adatom, a finer k-mesh than the energies' moved an energy of adsorption by up to 0.02 eV (0.8%), a wider cell (where the site was the same) by 0.006 eV (0.3%), and more held layers by 0.04 eV (1.9%), where the percentages are of those energies' mean size. The clean slab has no moment in rev-vdW-DF2, but r²SCAN+rVV10 has a magnetic state that is 41 meV an atom lower, which isn't used.", "method": "Plane-wave PAW DFT in our DFT code. rev-vdW-DF2 made the structures and vibrations, from starts that learned potentials proposed, and r²SCAN+rVV10, optB88-vdW and RPBE are single points on those structures. optB88-vdW is close kin to rev-vdW-DF2, so their agreement shows little. RPBE has no dispersion, so it binds large fragments too weakly, to the slab and to each other. A star marks what is adsorbed. Energies are electronic, with no zero-point energy unless they say so. PET-MAD ran with D3 dispersion. The slab is Al32Co32, with its lowest 32 atoms held, in a cell of 0.91 nm² by 25 Å, with a dipole correction. Its k-mesh is 2×2 shifted for structures and 3×3 shifted for energies, which are extrapolated from a Gaussian smearing of 0.2 eV. Each energy had a search for lower electronic states. rev-vdW-DF2's also tested for a magnet, and the other methods have spin only where it found one. In a bond or a structure the slab's atoms are marked (s) and the layer's (l), and z is from the slab's highest atom under the layer alone. Atoms count as bonded within 1.22 times the sum of their covalent radii plus 0.1 Å, and hollows of different stacking aren't told apart. Wavenumbers are with the slab held still, so by the reduced mass the stretch of a bond to one of its atoms is too low, by up to about half where that atom is much the lighter. The layer is held still too, so the stretch of a heavy atom's bond to one of its light atoms can be several times too low. The layer serves as the surface. Its atoms stay near their places in the lowest arrangement found in which all touch the slab, and none of the slab's moves by over about 1.8 Å. Each energy is taken against that layer alone. Whatever the equation names is added to the whole layer. Whether such a layer would form, or last at a process's temperature, isn't tested here.", "the_layer_alone_in_rev-vdW-DF2": {"copies_by_their_bonds": {"Al to 2 Al and 2 Co": 8, "Al to 2 Al": 3, "no bond to the slab": 2}, "contacts_of_bonding_length_between_copies": {"Al–Al": 30}}, "known_errors": ["Against 9 binding energies of H, O and small molecules on Ru, Rh and Ir, derived from measurements, the mean absolute error was 0.33 eV (29% of the mean size) in rev-vdW-DF2, 0.49 (43%) in r²SCAN+rVV10, 0.33 (29%) in optB88-vdW and 0.29 (25%) in RPBE. In rev-vdW-DF2, all of them were too strong. RPBE's error is mostly that of NH₃ and two alkanes, which it binds too weakly or not at all. In rev-vdW-DF2, 7 differences between them of over 0.2 eV (0.61 on average) were 25% off, and 100% had the right sign. So rev-vdW-DF2 missed our pass mark (0.2 eV and 25%, with differences under 50% off and 85% right in sign). Trends between faces are barely tested. No measured case had a halogen, a precursor or a large ligand, or was on Mo or a compound.", "In all 26 whole reactions that were checked against tabulated enthalpies (of metal halides, carbonyls and RuO₄), all four methods put the way from the gaseous precursor to the film too far uphill, by a mean 1.6 to 1.9 eV a molecule (47% to 57% of the mean size). Their spread doesn't show this error, and how it's shared among the steps is unknown.", "That check is of clean faces. Among spectators only two values were checked, water's binding among O on Ru and CO's barrier to burning among O on Rh (with 0.44 of a layer, against the measured 0.5), and the mean absolute error was 0.18 eV (20% of the mean size) in rev-vdW-DF2, 0.33 (37%) in r²SCAN+rVV10, 0.18 (21%) in optB88-vdW and 0.27 (30%) in RPBE. These are too few for a pass.", "A lower arrangement may exist. A fragment that is no step's reactant has seldom had such a start.", "Of 161 random states and tops on covered faces, a search twice as long from another seed found one lower by over 0.1 eV for 29 (18%), by 1.12 eV at most, and only a higher one for 25. It found one for 1 of the 2 that had none.", "In 14 random cases with no spin in the narrower cells, VASP's r²SCAN+rVV10 gave the saddles' heights over their two ends within 0.008 eV of this program's on average (1.0% of their mean size), and 0.04 eV at worst."], "search": "The learned potential PET-MAD relaxed 112 starts, and then 64 changes to the lowest. The starts brought the free molecule down onto the layer, and as that could bond its centre to the surface, 48 more were docked. Another learned potential relaxed the lowest again, with more starts. DFT relaxed 5 of the proposed structures.", "reaction": "AlH(CH3)2(g) → AlH(CH3)2*", "its_energy_eV": {"covered": {"rev-vdW-DF2": -1.74, "r²SCAN+rVV10": -1.93, "optB88-vdW": -1.76, "RPBE": -1.2, "range": "0.73 eV, 44% of their mean size (0.19 eV without RPBE)", "signs": "agree"}, "clean": {"rev-vdW-DF2": -2.56, "r²SCAN+rVV10": -2.85, "optB88-vdW": -2.49, "RPBE": -1.82}}, "rise_from_the_clean_face_eV": {"rev-vdW-DF2": 0.82, "r²SCAN+rVV10": 0.92, "optB88-vdW": 0.72, "RPBE": 0.62, "range": "0.30 eV, 39% of their mean size (0.20 eV without RPBE)", "signs": "agree"}, "in_rev-vdW-DF2": {"bonded": "Al to 3 Al; C to 1 Al; H to 1 Al", "bonded_on_the_clean_face": "Al to 2 Al and 2 Co; H to 1 Co", "bonds_to_the_slab_Å": {"Al1–Al(l)": [2.64, 2.71, 2.77], "C6–Al(l)": [2.27], "H10–Al(l)": [1.74]}, "own_bonds_Å": {"Al1–C2": 1.96, "Al1–C6": 2.12, "Al1–H10": 1.8}, "bader_charge_e": "not given, as its basins were doubtful", "work_function_eV": {"the_layer_alone": 4.09, "with_it": 3.87}, "wavenumbers_cm-1": "70 84 107 128 142 172 186 193 263 431 512 565 610 634 651 683 1078 1168 1204 1325 1375 1388 1396 1400 2880 2924 2930 3002 3004 3008", "structure_Å": "Al1 0.00 0.00 4.57; C2 -0.98 -1.15 5.82; H3 -0.79 -0.87 6.87; H4 -0.69 -2.20 5.68; H5 -2.06 -1.08 5.63; C6 1.98 0.10 5.33; H7 3.02 0.42 5.11; H8 2.07 -0.86 5.85; H9 1.65 0.87 6.05; H10 -0.57 1.67 4.90; Al(l) -0.91 2.30 3.31; Al(l) 2.27 -0.02 3.08; Al(l) -0.21 -0.02 1.93"}, "doubts": ["Some of these results are doubtful; see the notes after them."], "notes_on_the_results": {"doubts": ["On PET-MAD 26 of 112 starts of AlH(CH3)2* broke up, so it may split as it lands. Its state is only the lowest that stayed whole.", "In rev-vdW-DF2 1 of 3 starts of AlH(CH3)2* on the clean face didn't stay as they were. The lowest of those became Al(CH3)* + CH3* + H*, 0.41 eV below the given state, which may be short-lived.", "On PET-MAD 37 of 112 starts of AlH(CH3)2* on the clean face broke up, so it may split as it lands. Its state is only the lowest that stayed whole."]}, "run_times": ["a search for a fragment's layers with the learned potential PET-MAD (84 atoms): 1,540 s on 16 vCPUs (AMD EPYC).", "anneals by molecular dynamics, and relaxations with a learned potential, and not DFT (77 atoms): 107 s on one shared H100.", "relaxations with a learned potential, and not DFT, 2 runs (77 to 87 atoms): 1 to 29 s each on one shared H100.", "rev-vdW-DF2 relaxation of a slab in our DFT code, 10 runs (77 to 87 atoms): 40 to 224 s each on 16 vCPUs (AMD EPYC, Intel Xeon).", "rev-vdW-DF2 single point on a slab in our DFT code, with a search for lower electronic states, 5 runs (77 to 87 atoms): 25 to 481 s each on 16 vCPUs (AMD EPYC).", "a search for a fragment's poses with the learned potential PET-MAD (87 atoms): 905 s on 16 vCPUs (Intel Xeon).", "r²SCAN+rVV10 single point on a slab in our DFT code, with a search for lower electronic states, 2 runs (77 to 87 atoms): 101 to 115 s each on 16 vCPUs (AMD EPYC, Intel Xeon).", "optB88-vdW single point on a slab in our DFT code, with a search for lower electronic states, 2 runs (77 to 87 atoms): 29 to 40 s each on 16 vCPUs (AMD EPYC).", "RPBE single point on a slab in our DFT code, with a search for lower electronic states, 2 runs (77 to 87 atoms): 20 to 29 s each on 16 vCPUs (AMD EPYC).", "rev-vdW-DF2 force constants of an adsorbate by finite differences in our DFT code, 2 runs (87 atoms): 328 to 553 s each on 16 vCPUs (AMD EPYC)."]}